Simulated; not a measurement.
{"formula": "K2Ru(OH)6", "space_group": "P-1", "property": "band gap", "method": {"name": "HSE06, without phonons or spin–orbit coupling", "program": "dft", "known_error": "In our one test on a magnet of a 4d or 5d metal HSE06's gap was about 2 eV wider than the measured one, and in 44 magnetic insulators of 3d metals it missed by 0.7 eV on average."}, "notes": ["Whether the gap is direct is judged in the zone of the magnetic cell, which is twice as large as the crystal's primitive cell and folds its bands.", "The remaining notes are on the crystal's structure and ground state.", "r²SCAN can choose the wrong magnetic order, or give one to a crystal that really has none."], "caution": "The crystal's structure or ground state is in some doubt; see the notes after the results.", "structure": {"cell": {"a": 5.567, "b": 5.578, "c": 5.636, "alpha": 70.88, "beta": 69.29, "gamma": 70.15}, "sites": [["K", "2i", 0.2956, 0.2731, 0.293], ["Ru", "1a", 0, 0, 0], ["O", "2i", 0.1812, 0.8156, 0.706], ["O", "2i", 0.188, 0.2825, 0.7992], ["O", "2i", 0.2981, 0.8001, 0.1693], ["H", "2i", 0.1874, 0.629, 0.7712], ["H", "2i", 0.229, 0.7969, 0.3551], ["H", "2i", 0.366, 0.2295, 0.8241]], "relaxed_in": "r²SCAN", "starting_structure": "a calculated one from the Open Quantum Materials Database"}, "values": {"band_gap_eV": 2.34, "gap_type": "indirect", "least_direct_gap_eV": 2.49}, "ground_state": {"method": "r²SCAN", "program": "dft", "energy_above_hull_meV_per_atom": 5, "band_gap_eV": 0.7, "magnetic_order": "antiferromagnetic"}, "notes_on_the_results": {"notes": ["The remaining notes are on the crystal's structure and ground state.", "The crystal's relaxation began in space group R-3 with 15 atoms in the primitive cell, and didn't keep that symmetry.", "The ground state leaves out spin–orbit coupling, which is strong on Ru, and can change or remove the moments, and with them the order and any gap."]}, "run_times": {"this_property": ["HSE06 single point with band energies (30 atoms, 30 k-points, bands at 6 k-points, spin-polarised): 1.8 min on 16 vCPUs (Intel Xeon)."]}}